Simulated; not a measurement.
{"material": "hydrogenated amorphous silicon, with 10% H", "defect": "holes trapped by the film itself", "method": "These results are calculated by density functional theory, in the hybrid HSE06 unless a key names another functional. The film is modelled by 6 periodic cells, with no surface, which were chosen from 20 for a low energy, a wide gap and few dangling bonds. First learned NEP potentials quenched them from the melt at about 20 K/ps and a chosen density, with springs against gas molecules, and the learned PET-MAD-S 1.6 annealed those. r²SCAN then aged each by keeping whichever of over 100 local disturbances lowered it, and r²SCAN+rVV10 relaxed it to zero stress. Plain r²SCAN then relaxed its atoms once more. Each site is one cell, with the deepest trap that was found in it at each charge. A plane-wave PAW code relaxed each charge at fixed volume and spin, first in r²SCAN (500 eV) from distorted starts and from the neighbouring charges' structures, and then in HSE06 (450 eV) from the best of those, at Γ. Spin–orbit coupling and zero-point motion are left out. Charged cells have Kumagai and Oba's correction, and vertical levels that of Gake et al., both in our own code, with the film's dielectric constants from perturbation theory in r²SCAN, at Γ in one to three of its cells.", "known_error": "The cell's size and the search weren't tested for this film. In oxides and nitrides each moved a site's level in HSE06 by about 0.2 eV. Three of its six cells have a three-fold Si of their own, and HSE06 gaps about 0.35 eV narrower. A state with no unpaired electron may hold its pair away from any added defect.", "check_against_measurements": "Only one quantity was checked in this film. In HSE06, the U of the dangling bond that an H vacancy leaves was 0.15 eV, with a standard deviation of 0.24 over four sites, against about 0.3 from spin resonance.", "definitions": "A level is the Fermi level at which two relaxed charges are equal in energy, whatever barrier lies between them. A vertical level keeps the atoms of its first charge, and has no attraction between electron and hole. Each method's edges are its own highest filled and lowest empty levels of the same cell with nothing added. They can be tail states, and they and the film's own traps can lie on the miscoordinated atoms that a fast quench leaves. U is the level at which a charge gains an electron less that at which it loses one. A carrier counts as spread if under about half of it lies in a sphere of 15 atoms' volume. So small a cell can't hold a shallow, hydrogen-like state. A state with no unpaired electron is spin-restricted. Each method has its own state of each charge, which is the lowest that it found, except that one with a spread carrier has to be 0.7 eV lower to count. Charges that weren't tried can be lower, as the film itself can trap further carriers. A bond is any contact within 0.45 Å of the covalent radii's sum that no third atom bridges at over 80°. An atom's spin or share is that in its Voronoi cell.", "charges_tried": ["+1", "0"], "charges_left_out_as_too_large_for_the_cell": ["+2"], "site": "4 of 6", "the_host_cells_atoms_by_number_of_bonds_in_r2scan": {"H": {"1": 11, "2": 1}, "Si": {"3": 1, "4": 107}}, "structure_before_relaxing_made_from_the_r2scan_host": {"lattice_angstrom": [[13.581, -0.206, 0.248], [-0.207, 13.053, -0.14], [0.248, -0.138, 13.376]], "positions_angstrom": {"H1": [2.17, 3.39, 1.08], "H2": [5.77, 2.52, 12.48], "H3": [12.28, 5.28, 12.33], "H4": [12.05, 3.22, 13.26], "H5": [5.74, 3.23, 9.55], "H6": [14.15, -0.77, 11.15], "H7": [0.99, 3.42, 12.74], "H8": [5.94, 6.22, 11.55], "H9": [10.43, 5.16, 1.02], "H10": [8.73, 6.18, 11.32], "H11": [5.93, 4.33, 0.89], "H12": [11.37, 7.26, 12.55], "Si13": [7.59, 6.58, 8.43], "Si14": [2.72, 5.89, 11.9], "Si15": [2.34, 10.78, 8.8], "Si16": [9.58, 8.29, 5.12], "Si17": [10.47, 1.84, 9.21], "Si18": [8.35, 0.92, 6.34], "Si19": [11.95, 1.81, 3.54], "Si20": [11.71, 10.77, 2.85], "Si21": [4.75, 9.83, 0.87], "Si22": [0.21, 11.81, 2.13], "Si23": [5.7, 9.94, 6.68], "Si24": [9.87, 0.79, 2.88], "Si25": [13.63, 0.85, 2.16], "Si26": [2.68, 3.0, 4.03], "Si27": [4.67, 10.69, 8.64], "Si28": [2.03, 8.87, 12.68], "Si29": [3.86, 8.01, 2.1], "Si30": [6.72, 10.51, 2.04], "Si31": [1.88, 3.67, 11.56], "Si32": [0.34, 7.57, 2.32], "Si33": [9.17, 1.96, 12.79], "Si34": [-0.16, 11.93, 12.04], "Si35": [11.81, 4.16, 3.79], "Si36": [11.49, 11.51, 5.07], "Si37": [4.67, 7.91, 6.55], "Si38": [4.39, 9.03, 12.04], "Si39": [8.19, 4.11, 3.07], "Si40": [12.5, 0.18, 13.74], "Si41": [8.01, 9.64, 10.96], "Si42": [10.13, 5.25, 2.48], "Si43": [8.06, 6.68, 6.09], "Si44": [12.2, 11.51, 8.49], "Si45": [4.94, 1.28, 12.44], "Si46": [5.82, 6.94, 2.85], "Si47": [11.76, 8.56, 2.05], "Si48": [3.49, 1.24, 7.74], "Si49": [12.86, 10.42, 6.53], "Si50": [2.13, 8.8, 3.48], "Si51": [4.09, 4.81, 7.74], "Si52": [0.27, 3.99, 9.92], "Si53": [10.41, 1.86, 6.83], "Si54": [8.4, 12.63, 4.33], "Si55": [4.06, 0.86, 1.24], "Si56": [4.13, 2.96, 9.12], "Si57": [2.16, 11.14, 3.13], "Si58": [11.66, 10.28, 11.78], "Si59": [3.2, 1.82, 10.97], "Si60": [9.65, 11.39, 11.03], "Si61": [8.19, 2.1, 1.83], "Si62": [9.29, 10.64, 5.35], "Si63": [12.92, 6.66, 6.15], "Si64": [7.93, 10.28, 7.26], "Si65": [2.73, 12.19, 5.11], "Si66": [2.14, 2.15, 1.92], "Si67": [11.53, 8.44, 6.44], "Si68": [5.99, 1.26, 2.61], "Si69": [8.57, 4.48, 5.44], "Si70": [9.81, 7.54, 2.93], "Si71": [4.99, 3.13, 3.77], "Si72": [2.37, 1.36, 5.71], "Si73": [12.83, 5.73, 11.02], "Si74": [12.43, 1.98, 10.42], "Si75": [5.23, -0.26, 7.78], "Si76": [5.17, 6.72, 8.61], "Si77": [2.31, 5.3, 4.46], "Si78": [9.01, 5.41, 10.06], "Si79": [5.91, 6.49, 5.19], "Si80": [4.71, 6.88, 11.03], "Si81": [10.44, 12.11, 1.43], "Si82": [8.86, 3.09, 10.56], "Si83": [7.68, 8.29, 2.01], "Si84": [2.53, 8.63, 5.81], "Si85": [12.07, 0.77, 5.63], "Si86": [1.17, 11.13, 0.08], "Si87": [5.72, 10.48, 10.77], "Si88": [12.0, 5.0, 7.45], "Si89": [2.26, 0.14, 9.44], "Si90": [2.01, 5.26, 6.81], "Si91": [0.98, 8.79, 9.16], "Si92": [11.07, 8.55, 13.23], "Si93": [10.83, 8.21, 8.66], "Si94": [13.64, 0.37, 9.13], "Si95": [0.28, 1.62, 6.76], "Si96": [6.03, 4.7, 2.34], "Si97": [8.15, 12.44, 7.97], "Si98": [8.72, 8.93, 13.18], "Si99": [7.16, 2.62, 9.05], "Si100": [13.9, 3.66, 7.83], "Si101": [7.25, 3.0, 6.71], "Si102": [10.15, 12.52, 9.06], "Si103": [5.03, 11.83, 5.49], "Si104": [3.26, 11.65, 1.11], "Si105": [13.64, 5.63, 4.15], "Si106": [1.68, 10.7, 6.53], "Si107": [2.15, 7.15, 0.7], "Si108": [6.26, 12.27, 3.56], "Si109": [11.16, 6.03, 9.39], "Si110": [1.09, 7.43, 11.05], "Si111": [5.42, 4.19, 5.86], "Si112": [6.36, -0.34, 11.52], "Si113": [8.05, 12.92, -1.04], "Si114": [10.74, 3.93, 5.87], "Si115": [11.54, 1.96, 12.63], "Si116": [8.63, 11.18, 14.0], "Si117": [6.75, 0.4, 9.36], "Si118": [1.17, 7.41, 7.2], "Si119": [12.38, 9.54, 9.73], "Si120": [8.54, 8.68, 8.9]}}, "gap_in_hse06_ev": 1.37, "gap_in_r2scan_ev": 0.99, "levels": [{"charges": "+1/0", "above_valence_edge_in_hse06_ev": 0.34, "below_conduction_edge_in_hse06_ev": 1.02, "above_valence_edge_in_r2scan_ev": 0.17}], "vertical_levels": [{"from_charge": "+1", "to_charge": "0", "above_valence_edge_in_hse06_ev": 0.68, "below_conduction_edge_in_hse06_ev": 0.69}], "states_in_hse06": [{"charge": "+1", "unpaired_electrons": 1, "carriers": "bound", "lowest_of_the_charges_tried_at_fermi_levels": "below 0.34 eV", "correction_included_in_hse06_ev": 0.11, "atoms_with_most_spin": [{"atom": "Si77", "spin": 0.58, "bonds": "Si at 2.34, Si at 2.34, Si at 2.35 Å"}], "unpaired_electrons_tried_in_either_method": [1], "starts": {"HSE06": 6, "r²SCAN": 6}, "largest_force_ev_per_angstrom": 0.037, "relaxed_positions_of_atoms_that_moved_over_0.15_angstrom": {"Si77": [2.04, 5.08, 4.61]}}, {"charge": "0", "unpaired_electrons": 0, "lowest_of_the_charges_tried_at_fermi_levels": "above 0.34 eV", "unpaired_electrons_tried_in_either_method": [0], "starts": {"HSE06": 1, "r²SCAN": 2}, "largest_force_ev_per_angstrom": 0.027}], "converged_relaxations_on_16_vcpus": {"HSE06": {"count": 7, "median_seconds": 132, "longest_seconds": 164}, "r²SCAN": {"count": 8, "median_seconds": 32, "longest_seconds": 38}}}